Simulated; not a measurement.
{"formula": "AgCuCdSiSe4", "space_group": "I-4", "property": "point defect", "of": {"defect": "Se vacancy"}, "method": {"name": "DD-RSH-CAM supercell at one k-point, with the atoms held where r²SCAN left them after a search in PBEsol, and corrected for its size", "program": "VASP 6.6.1, with our DFT code for the band gap and the permittivities, and pydefect 0.10.1 for the correction", "known_error": "Seven anion vacancies' levels were 0.2 eV from measured ones on average."}, "notes": ["Charges from +2 to −2 were calculated, in a supercell of 48 atoms whose images lie 10.8 Å apart. There, at one mean-value k-point, away from Γ, VASP relaxed 14 defect structures with PBEsol, and then, with r²SCAN, the best at each charge that the defect held. A relaxation stops, often at its first step in the second functional, once it is predicted to gain under 4 meV more in the first or 8 meV in the second, and that gain is counted. One that runs out of steps may have up to 50 meV left. The size correction (after Kumagai and Oba) uses a static permittivity of 10.1 to 11.6 by axis.", "Only the nearest neighbours are listed, so longer bonds may be left out.", "The remaining notes are on the crystal's structure and ground state.", "r²SCAN puts Cu's and Ag's filled d levels too high, so such a compound's gap is typically 0.6 to 1.1 eV too narrow, and can close."], "caution": "Some of these results are doubtful; see the notes after them.", "values": {"host_band_gap_eV": 1.86, "stable_charges": [2, 0, -1], "transition_levels": [{"charges": "+2/0", "above_valence_band_eV": 0.63, "below_conduction_band_eV": 1.22}, {"charges": "0/-1", "above_valence_band_eV": 1.82, "below_conduction_band_eV": 0.03}]}, "structure": {"cell": {"a": 5.832, "c": 11.269}, "sites": [["Ag", "2a", 0, 0, 0], ["Cu", "2b", 0, 0, 0.5], ["Cd", "2c", 0, 0.5, 0.25], ["Si", "2d", 0, 0.5, 0.75], ["Se", "8g", 0.2054, 0.2622, 0.6265]], "relaxed_in": "r²SCAN", "starting_structure": "a calculated one from the Open Quantum Materials Database"}, "ground_state": {"method": "r²SCAN", "program": "our DFT code", "energy_above_hull_meV_per_atom": 12, "magnetic_order": "none"}, "notes_on_the_results": {"notes": ["VASP then ran DD-RSH-CAM on five of the defect's structures and on the perfect cell, with the atoms held. Those are the states that were stable in r²SCAN or might become so, and the hybrid hasn't tested any other charge. The valence-band top is the perfect cell's highest level, moved by r²SCAN's step from its k-point to the true top, and the gap of 1.9 eV is DD-RSH-CAM's by our DFT code. DD-RSH-CAM's share of exact exchange falls from 100% at short range to 12% at long range, which is the inverse of the crystal's electronic permittivity, and is half way between at 0.4 Å. In our tests DD-RSH-CAM gives Cu₂O its measured gap, but makes those of CuCl, CuBr and CuI 0.5 to 0.8 eV too wide.", "As the Fermi level rises through the gap, the defect's charge goes from +2 to 0, then −1. (+2/0) lies 0.63 eV above the valence-band top and 1.22 eV below the conduction-band bottom. It takes more than one electron at once (negative U), and there the charge +1 lies 0.44 eV higher. (0/−1) lies 1.82 eV above the valence-band top and 0.03 eV below the conduction-band bottom.", "Counting from the valence-band top, the study from r²SCAN's energies, in HSE06's gap of 1.4 eV, has (+2/0) at 0.26 eV; (0/−1) at 1.29 eV. That puts (+2/0) 1.11 eV and (0/−1) 0.09 eV below HSE06's conduction-band bottom.", "At a charge of +2, its nearest Si (at first 2.30 Å away) moves about 0.6 Å outwards, its nearest Cu (at first 2.41 Å away) moves about 0.7 Å outwards, its nearest Ag (at first 2.63 Å away) moves about 0.6 Å outwards, and its nearest Cd (at first 2.69 Å away) moves about 0.8 Å outwards. At a charge of 0, one Ag atom nearby moves 1.4 Å towards the site, and then has 1 Si at 2.55 Å, 1 Cd at 2.88 Å and 2 Se at 2.99 Å. At a charge of −1, with one unpaired electron and 63% of the atoms' spin on one Cd, one Cu, one Si, one Ag and one Se, one Cu atom nearby moves 1.8 Å towards the site, and then has 1 Si at 2.33 Å, 1 Se at 2.54 Å, 1 Ag at 2.62 Å and 1 Cd at 2.66 Å.", "At a charge of −2, DD-RSH-CAM leaves a force of 0.7 eV/Å, net of any in the perfect cell, on an atom of a localised state that misses being stable by 0.19 eV, so that state might gain up to some tenths of an eV by relaxing.", "Not every starting structure settled in the search for a distortion that traps an electron at a charge of +2, so a lower state at a charge of +1 may have been missed.", "The level (0/−1) lies so near the conduction-band bottom that the charge −1 may not be stable."]}, "run_times": {"this_property": ["Our DFT code, r²SCAN DFPT permittivity and Born charges with their ground state (8 atoms, 200 k-points, further k-points of its own for the field's response): 57 s on 16 vCPUs (AMD EPYC).", "Our DFT code, RPA@r²SCAN dielectric matrix at one q-point with its ground state (8 atoms, 4 k-points, 799 empty bands, 150 eV screening cutoff): 18 s on 16 vCPUs (AMD EPYC).", "Our DFT code, DD-RSH-CAM single point (8 atoms, 75 k-points): 52 s on 16 vCPUs (AMD EPYC).", "Our DFT code, DD-RSH-CAM's screened stand-in single point with band energies (8 atoms, 75 k-points, bands at 1 k-point): 70 s on 16 vCPUs (AMD EPYC).", "Our DFT code, r²SCAN single point (8 atoms, 4×4×4 k-mesh): 8 s on 4 vCPUs (AMD EPYC).", "Our DFT code, HSE06 single point with band energies (8 atoms, 75 k-points, bands at 1 k-point): 58 s on 16 vCPUs (AMD EPYC).", "Our DFT code, r²SCAN single point with band energies (8 atoms, 5×5×5 k-mesh, bands at 4 k-points): 15 s on 4 vCPUs (AMD EPYC).", "Our DFT code, r²SCAN DFPT Γ-point phonons, permittivity and Born charges with their ground state (8 atoms, 200 k-points, further k-points of its own for the field's response): 75 s on 16 vCPUs (AMD EPYC).", "pydefect, finite-size charge corrections, 22 runs: 2 to 3 s each on 4 vCPUs, summing to 50 s.", "Its runs, timed or not, include those on the perfect crystal, and the semilocal search for the defect's structures."]}}